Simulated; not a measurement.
{"formula": "TaCoAs", "space_group": "Pnma", "property": "orbital make-up of the electronic states", "method": {"name": "r²SCAN, with Löwdin's projections of the states", "program": "our DFT code", "known_error": "In our tests on 61 crystals, our DFT code and VASP agreed within 0.05 eV on a centre and 1 point on a share nine times in ten, but another choice of orbitals often changes a share by 10 to 60% of itself, and typically moves a centre by 0.1 eV, or by 0.3 for an early metal's d and 0.7 for a metal's p."}, "notes": ["Our DFT code projects the states on free atoms' orbitals, made orthogonal by Löwdin's method, and our own script averages over energy, so counts and shares are approximate.", "A shell's centre is the mean energy of the middle 80% of its filled states, over all its element's atoms, and its marks are the means around their 10% and 90% points. Its count includes its share of the bonds, so a formally empty shell has one too.", "Energies are from the Fermi level, and states are counted down to −12 eV, or −17 for Ta 5d, As 4s and As 4p. A shell may have gaps between its marks, so its centre is a mean and needn't be a level. Weight in a distant band can pull a mark far out, and the centre too.", "Densities of states are of both spins, and are converged to about 5%, except beside narrow peaks and in dips. Those at the Fermi level are averaged over about 0.1 eV, so beside a steep edge they take in its tail.", "The rest of the states lies in shells that aren't named, such as most elements' outer s, or in no orbital, as between the atoms. Most metals' empty p shells aren't projected on, so their neighbours' counts and shares take in part of that weight.", "These states are calculated without spin–orbit coupling, which would split Ta 5d.", "The remaining notes are on the crystal's structure and ground state.", "r²SCAN puts the magnetic metals Cr, Fe and Co too low in energy beside many of their compounds, so one that has been made can seem unstable, most of all where that element is among its competing phases.", "r²SCAN can give a metal moments that are too large, or that the real one lacks, and can choose the wrong order."], "values": {"filled_shells": {"Ta 5d": {"electrons_per_atom": 4.3, "centre_eV": -3.35, "lower_mark_eV": -8.1, "upper_mark_eV": -0.7}, "Co 3d": {"electrons_per_atom": 8.0, "centre_eV": -2.3, "lower_mark_eV": -4.6, "upper_mark_eV": -0.8}, "As 4s": {"electrons_per_atom": 1.4, "centre_eV": -13.48, "lower_mark_eV": -14.3, "upper_mark_eV": -10.5}, "As 4p": {"electrons_per_atom": 3.7, "centre_eV": -5.89, "lower_mark_eV": -7.9, "upper_mark_eV": -3.4}}, "states_at_the_fermi_level_per_eV_per_atom": 0.4, "mean_states_per_eV_per_atom_in_ranges_from_the_fermi_level": {"−1.5 to 0 eV": 0.77, "−0.3 to 0 eV": 0.44, "0 to 0.3 eV": 0.43, "0 to 1.5 eV": 0.64}, "shares_at_the_fermi_level_percent": {"Ta 5d": 45, "Co 3d": 44, "As 4p": 6, "As 4s": 1, "the rest": 4}, "states_at_the_fermi_level_per_eV_per_atom_of_its_element": {"Ta 5d": 0.54, "Co 3d": 0.53, "As 4s": 0.009, "As 4p": 0.068}}, "structure": {"cell": {"a": 6.269, "b": 3.695, "c": 7.139}, "sites": [["Ta", "4c", 0.0202, 0.25, 0.169], ["Co", "4c", 0.1476, 0.25, 0.5675], ["As", "4c", 0.281, 0.25, 0.878]], "relaxed_in": "r²SCAN", "starting_structure": "a calculated one from the Materials Project"}, "ground_state": {"method": "r²SCAN", "program": "our DFT code", "energy_above_hull_meV_per_atom": 64, "magnetic_order": "ferromagnetic"}, "notes_on_the_results": {"notes": ["Within 1.5 eV of the Fermi level the density of states, per eV and atom and averaged over about 0.1 eV, is highest (1.45) at −1.40 eV. It stays above half of that from −2.23 to −1.07 eV, which reaches beyond those 1.5 eV. Within 1.5 eV of the Fermi level it is lowest (0.40) at the Fermi level."]}, "run_times": {"this_property": ["Our DFT code, r²SCAN single point with density of states (12 atoms, 300 k-points, 1,782-point k-mesh for the density of states, spin-polarised): 56 s on 16 vCPUs (AMD EPYC)."]}}